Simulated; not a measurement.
{"material": "I4/mcm Nb₅Si₃(100) on I4/mcm Ir₃Si(001)", "family": "joints between two conductors", "design": {"substrate": "Ir3Si", "film": "Nb5Si3", "fit": 1}, "method": "One abrupt interface between two stoichiometric slabs in vacuum, at 0 K, with the film strained to the substrate. Indices are on the axes of each space group's standard setting. Each crystal was relaxed beforehand in r²SCAN+rVV10 in VASP. The learned potential PET-MAD ranked its faces and endings, and with D3 chose the arrangement, and but for magnetic metals and some other magnets set the film's thinning and inner displacements and each slab's far face, which DFT holds as they are. r²SCAN+rVV10 in our DFT code (PAW, 480 eV, dipole correction) relaxed up to 6 Å on each side of the interface, and the same atoms of each slab alone, for up to three pairs of endings. The values are those of the pair with the highest work of separation less the cost of its two cuts, which is the potential's less what the bare slabs gain in DFT.", "check_against_measurements": {"summary": "The works were compared with published values for 30 pairs. The 6 pairs of solid elements, whose values rest on estimated surface energies, were 0.27 J/m² off (root mean square), but the 24 of a metal on a carbide, nitride or boride, mostly measured as liquid drops and then raised by 28% (the median by which the solid metals' calculated surface energies exceed their liquids' measured surface tensions), were 1.3 J/m² too high on average, and their differences hardly beat predicting none (1.15 against 1.26 J/m²). The work functions of 41 faces, nearly all of elements, were 0.31 eV off, and 0.11 eV too low on average. Works between other compounds, and the distance, are unchecked. About a fifth of the library was added after this comparison: most of its magnets, ordered alloys and semimetals, every crystal of over 24 atoms, and those with Pr, Nd or a noble gas.", "properties": {"work of separation": {"bar": "missed, with an error in a change of 1.18 J/m², against a bar of 0.45 and 1.44 for predicting no change", "least_change_taken_as_resolved": "1.45 J/m²"}, "contact potential": {"bar": "missed, with an error in a change of 0.41 eV, against a bar of 0.30 and 0.82 for predicting no change", "least_change_taken_as_resolved": "0.45 eV"}}}, "warnings": ["Nothing tests how far the two crystals would react in time, or whether this interface could be grown. Other faces, endings or oxygen contents can give very different values."], "substrate": {"formula": "Ir3Si", "space_group": "I4/mcm", "lattice_lengths_A": [5.228, 5.228, 7.962], "face": "(001)", "cells_in_the_ending": 1, "outer_planes_before_relaxing": "Ir₄, Ir₂Si₂ at 2.0 Å", "on_the_relaxed_bare_face": "each element's outermost atom lies at a depth of 0.0 Å for Ir and 1.9 Å for Si", "bare_work_function_eV": 5.34}, "film": {"formula": "Nb5Si3", "space_group": "I4/mcm", "lattice_lengths_A": [10.031, 10.031, 5.051], "face": "(100)", "cells_in_the_ending": 1, "outer_planes_before_relaxing": "Si₂, Nb₂ at 0.5 Å, Nb₂ at 1.2 Å, Si₂ at 1.7 Å", "on_the_relaxed_bare_face": "each element's outermost atom lies at a depth of 0.0 Å for Si and 0.7 Å for Nb", "note": "The lattice lengths are the unstrained crystal's, and the bare levels the strained film's.", "bare_work_function_eV": 4.56}, "fit": "1 cell of Nb₅Si₃(100) on 2 of Ir₃Si(001), with [001] along [100], in 54.7 Å² and 96 atoms; the film is strained by +4.2% and +3.5% in the plane and −1.9% along its normal", "values": {"work_of_separation_J_per_m2": 5.76, "shortest_distance_across_A": 2.37, "contact_potential_eV": -0.78}, "standard_errors": {"work_of_separation_J_per_m2": 0.11, "contact_potential_eV": 0.21, "shortest_distance_across_A": 0.03}, "definitions": {"work_of_separation_J_per_m2": "The energy to part the interface into two relaxed slabs, with the film still strained.", "shortest_distance_across_A": "The shortest distance between an atom of the substrate and one of the film.", "contact_potential_eV": "The film's work function less the substrate's, on the bare faces that join.", "standard_errors": "Rough allowances for tied endings, a field in a slab, charge in r²SCAN's bands or a semimetal's gap on the k-mesh. They aren't statistical, and leave out the method's own error."}, "search": ["the learned potential PET-MAD, with D3's dispersion, relaxed 48 placings of 6 pairs of endings, and has a work of separation of 5.78 J/m² for this one", "Ir₃Si ends, before relaxing and in one cell of its face, in Ir₄, Ir₂Si₂ at 2.0 Å", "Nb₅Si₃ ends, before relaxing and in one cell of its face, in Si₂, Nb₂ at 0.5 Å, Nb₂ at 1.2 Å, Si₂ at 1.7 Å"], "other_endings": ["in the same DFT with Nb₅Si₃ ending in Nb₂, Nb₂Si₂ at 0.8 Å, Nb₂ at 1.5 Å, Si₂ at 2.4 Å, which ranks 0.21 J/m² behind: contact potential −1.20 eV and work of separation 5.55 J/m², with a bare work function of 4.14 eV for Nb₅Si₃ and Si–Ir nearest across (its joined cell's furthest atom, of Nb, moved 0.52 Å)", "in the same DFT with Nb₅Si₃ ending in Nb₂, Si₂ at 0.5 Å, Nb₂ at 1.4 Å, Nb₂Si₂ at 2.2 Å, which ranks 0.30 J/m² behind: contact potential −0.91 eV and work of separation 5.30 J/m², with a bare work function of 4.43 eV for Nb₅Si₃ and Si–Ir nearest across (its joined cell's furthest atom, of Ir, moved 0.76 Å)", "another pair of endings ties with the first, in this ranking or in the potential's alone, so its values could have come first"], "bonding": "shortest distance across 2.37 Å (Si–Ir, the film's atom first); contacts within 1.17 times their covalent radii and 0.7 Å of both atoms' shortest: Si–Ir 14.6 per nm² at 2.37–2.67 Å, Nb–Ir 22.0 per nm² at 2.62–2.97 Å", "structure": {"cell_A": [[5.228, 0.0, 0.0], [0.0, 10.455, 0.0], [0.0, 0.0, 38.4]], "symbols": "Ir Ir Si Si Ir Ir Ir Ir Ir Ir Si Si Ir Ir Ir Ir Ir Ir Si Si Ir Ir Ir Ir Ir Ir Si Si Ir Ir Ir Ir Ir Ir Si Si Ir Ir Ir Ir Ir Ir Si Si Ir Ir Ir Ir Nb Nb Nb Nb Si Si Nb Nb Si Si Nb Nb Nb Nb Si Si Nb Nb Nb Nb Si Si Nb Nb Si Si Nb Nb Nb Nb Si Si Nb Nb Nb Nb Si Si Nb Nb Si Si Nb Nb Nb Nb Si Si", "substrate_atoms": 48, "positions_from_the_learned_potential_A": [[2.62, 2.61, 6.72], [5.23, 10.45, 6.71], [2.62, 10.45, 6.68], [0.0, 2.61, 6.68], [4.25, 1.63, 8.69], [0.98, 3.59, 8.69], [3.59, 4.24, 8.69], [1.63, 0.98, 8.69], [0.0, 0.0, 10.67], [2.61, 2.61, 10.67], [5.23, 2.61, 10.67], [2.61, 10.45, 10.67], [1.63, 4.27, 12.68], [3.61, 0.97, 12.64], [1.0, 1.64, 12.64], [4.25, 3.62, 12.64], [2.67, 2.6, 14.63], [0.06, 0.02, 14.63], [2.53, 0.05, 14.55], [5.15, 2.56, 14.55], [4.24, 1.62, 16.65], [0.94, 3.54, 16.45], [3.52, 4.25, 16.69], [1.62, 1.0, 16.64], [2.62, 7.84, 6.72], [5.23, 5.22, 6.71], [2.62, 5.23, 6.68], [0.0, 7.84, 6.68], [4.25, 6.86, 8.69], [0.98, 8.82, 8.69], [3.59, 9.47, 8.69], [1.63, 6.21, 8.69], [0.0, 5.23, 10.67], [2.61, 7.84, 10.67], [5.23, 7.84, 10.67], [2.61, 5.23, 10.67], [1.63, 9.45, 12.64], [3.56, 6.2, 12.65], [0.95, 6.87, 12.65], [4.25, 8.8, 12.68], [2.58, 7.72, 14.67], [5.19, 5.35, 14.67], [2.53, 5.25, 14.71], [5.16, 7.82, 14.71], [4.21, 6.84, 16.85], [0.91, 8.83, 16.69], [3.55, 9.54, 16.45], [1.6, 6.23, 16.85], [0.39, 8.9, 31.72], [3.0, 4.19, 31.72], [4.31, 1.31, 31.09], [1.68, 1.31, 31.09], [4.31, 6.54, 31.35], [1.69, 6.54, 31.35], [0.39, 4.3, 30.48], [3.0, 8.78, 30.48], [0.38, 10.06, 29.53], [2.99, 3.02, 29.53], [0.38, 7.35, 29.1], [3.0, 5.73, 29.11], [2.99, 0.51, 28.45], [0.38, 2.11, 28.45], [2.99, 8.23, 27.92], [0.38, 4.84, 27.92], [3.0, 3.59, 27.03], [0.37, 9.49, 27.03], [1.68, 6.54, 26.29], [4.3, 6.54, 26.29], [1.68, 1.31, 26.29], [4.3, 1.31, 26.29], [2.98, 9.49, 25.55], [0.38, 3.59, 25.55], [2.99, 4.84, 24.68], [0.37, 8.24, 24.68], [2.99, 2.12, 24.13], [0.38, 0.5, 24.13], [0.38, 5.73, 23.53], [2.99, 7.35, 23.53], [0.4, 3.01, 22.99], [3.02, 10.06, 22.99], [0.37, 8.82, 22.14], [2.98, 4.26, 22.14], [4.34, 1.31, 21.37], [1.73, 1.32, 21.38], [4.27, 6.54, 21.36], [1.65, 6.54, 21.36], [0.35, 4.29, 20.67], [2.97, 8.78, 20.67], [0.45, 10.06, 19.76], [3.06, 3.02, 19.76], [0.31, 7.46, 19.18], [2.93, 5.62, 19.18], [3.09, 0.44, 18.74], [0.48, 2.18, 18.74], [2.74, 8.15, 18.18], [0.13, 4.92, 18.18]], "relaxed_positions_A": [[2.62, 2.61, 6.72], [5.23, 10.45, 6.71], [2.62, 10.45, 6.68], [0.0, 2.61, 6.68], [4.25, 1.63, 8.69], [0.98, 3.59, 8.69], [3.59, 4.24, 8.69], [1.63, 0.98, 8.69], [0.0, 0.0, 10.67], [2.61, 2.61, 10.67], [5.23, 2.61, 10.67], [2.61, 10.45, 10.67], [1.65, 4.28, 12.68], [3.61, 0.96, 12.63], [0.99, 1.65, 12.63], [4.27, 3.61, 12.63], [2.67, 2.61, 14.62], [0.06, -0.0, 14.62], [2.58, 0.01, 14.55], [5.19, 2.6, 14.55], [4.27, 1.61, 16.59], [0.99, 3.52, 16.48], [3.56, 4.25, 16.71], [1.66, 1.0, 16.59], [2.62, 7.84, 6.72], [5.23, 5.22, 6.71], [2.62, 5.23, 6.68], [0.0, 7.84, 6.68], [4.25, 6.86, 8.69], [0.98, 8.82, 8.69], [3.59, 9.47, 8.69], [1.63, 6.21, 8.69], [0.0, 5.23, 10.67], [2.61, 7.84, 10.67], [5.23, 7.84, 10.67], [2.61, 5.23, 10.67], [1.66, 9.46, 12.63], [3.58, 6.19, 12.66], [0.96, 6.88, 12.66], [4.27, 8.79, 12.68], [2.58, 7.76, 14.69], [5.19, 5.31, 14.69], [2.6, 5.23, 14.7], [5.22, 7.84, 14.7], [4.26, 6.86, 16.81], [0.95, 8.82, 16.71], [3.6, 9.55, 16.48], [1.64, 6.21, 16.81], [0.4, 8.9, 31.78], [3.01, 4.18, 31.77], [4.32, 1.3, 31.15], [1.7, 1.31, 31.15], [4.32, 6.54, 31.41], [1.71, 6.54, 31.41], [0.4, 4.3, 30.54], [3.02, 8.78, 30.54], [0.4, 10.05, 29.59], [3.0, 3.01, 29.59], [0.4, 7.34, 29.16], [3.01, 5.73, 29.17], [3.0, 0.51, 28.51], [0.39, 2.11, 28.51], [3.0, 8.23, 27.98], [0.39, 4.84, 27.98], [3.01, 3.58, 27.09], [0.38, 9.49, 27.09], [1.7, 6.53, 26.35], [4.31, 6.54, 26.35], [1.7, 1.31, 26.35], [4.31, 1.31, 26.35], [3.0, 9.49, 25.61], [0.4, 3.58, 25.6], [3.01, 4.84, 24.74], [0.38, 8.23, 24.74], [3.0, 2.12, 24.19], [0.39, 0.5, 24.19], [0.39, 5.73, 23.59], [3.0, 7.34, 23.59], [0.39, 3.02, 23.05], [3.01, 10.05, 23.06], [0.39, 8.81, 22.19], [3.0, 4.26, 22.19], [4.32, 1.31, 21.46], [1.7, 1.3, 21.46], [4.3, 6.54, 21.4], [1.68, 6.53, 21.4], [0.39, 4.27, 20.72], [3.0, 8.8, 20.72], [0.38, 10.07, 19.83], [3.0, 3.0, 19.83], [0.37, 7.41, 19.21], [2.99, 5.66, 19.21], [3.05, 0.47, 18.75], [0.44, 2.15, 18.75], [2.78, 8.17, 18.23], [0.17, 4.9, 18.23]], "largest_force_eV_per_A": 0.071}, "run_times": ["structure search with the learned potential PET-MAD and D3 (96 atoms): 249 s on 16 vCPUs (AMD EPYC).", "r²SCAN+rVV10 relaxation of a slab in our DFT code, 7 runs (48 to 96 atoms): 61 to 528 s each on 16 vCPUs (Intel Xeon).", "r²SCAN+rVV10 single point of a slab in our DFT code, 7 runs (48 to 96 atoms): 47 to 338 s each on 16 vCPUs (Intel Xeon)."]}